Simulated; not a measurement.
{"formula": "BaNb2O3(PO4)2", "space_group": "R-3m", "property": "phonon spectrum", "method": {"name": "harmonic phonons by finite displacements in r²SCAN", "program": "Our DFT code for the forces and phonopy 4.13 for the interpolation, with our own scripts for the force constants and sums", "known_error": "In our tests of r²SCAN, 11 of 136 crystals with a measured structure had an imaginary mode, and in 7 crystals whose lowest mode was at 20i to 73i cm⁻¹, VASP's lay within 9 cm⁻¹ of it."}, "notes": ["The force constants are from frozen waves at 4 distinct wavevectors, on a superlattice that is at least 10 Å across.", "The LO–TO splitting is from Born charges and ε∞ found by perturbation theory in our DFT code with r²SCAN.", "The optical frequencies at Γ are without the shift of the longitudinal modes.", "The zone's boundary is listed only where a wave doubles the cell.", "The dispersion's lines are in the reciprocal axes of the conventional cell, and run from Γ up to the wave that doubles the primitive cell. A point with * is interpolated, which is least sure for the lowest branches, and can make a real mode imaginary. At ζ = 0 the longitudinal modes have their shift for that direction.", "A negative frequency is an imaginary one.", "Wavevectors q are in the reciprocal axes of the conventional cell.", "The remaining notes are on the crystal's structure and ground state.", "The gap in r²SCAN is typically 20 to 30% too narrow, by our tests."], "caution": "Some of these results are doubtful; see the notes after them.", "values": {"has_imaginary_modes": true, "most_imaginary_frequency_cm-1": -102, "most_imaginary_at": "q = (0, 0, 3/2)", "highest_frequency_cm-1": 1197, "optical_frequencies_at_gamma_cm-1": [-102, -60, -60, 54, 54, 117, 122, 131, 131, 136, 136, 150, 171, 171, 203, 203, 213, 276, 294, 294, 334, 334, 387, 399, 399, 411, 411, 411, 527, 542, 542, 553, 588, 588, 591, 591, 923, 923, 929, 929, 963, 1038, 1060, 1153, 1192], "highest_longitudinal_frequency_at_gamma_cm-1": 1197, "frequencies_at_zone_boundary_cm-1": {"q = (0, 0, 3/2)": [-102, 15, 15, 37, 37, 46, 46, 68, 120, 123, 125, 125, 139, 139, 150, 150, 150, 209, 209, 226, 298, 298, 322, 333, 333, 396, 396, 411, 413, 413, 424, 542, 542, 550, 552, 589, 589, 590, 590, 924, 924, 929, 929, 1033, 1038, 1085, 1193, 1197], "q = (0, 1/2, 1)": [-68, 35, 58, 59, 98, 104, 118, 124, 128, 131, 142, 158, 166, 183, 193, 217, 225, 226, 245, 276, 281, 289, 292, 320, 327, 356, 374, 375, 392, 420, 426, 523, 532, 549, 596, 597, 601, 618, 766, 840, 929, 930, 1005, 1008, 1108, 1112, 1137, 1147], "q = (1/2, 0, 1/2)": [-63, 49, 58, 62, 74, 112, 117, 121, 128, 131, 131, 133, 176, 205, 209, 211, 220, 239, 242, 274, 281, 284, 293, 316, 327, 354, 374, 376, 390, 415, 430, 524, 533, 549, 594, 598, 607, 611, 766, 841, 929, 930, 1005, 1008, 1102, 1121, 1132, 1148]}, "dispersion_cm-1": {"(ζ, 0, 0)": {"ζ = 0": [-102, -60, -57, 0, 0, 0, 54, 57, 117, 122, 131, 131, 136, 150, 171, 171, 203, 203, 213, 276, 283, 294, 334, 334, 359, 387, 399, 399, 411, 411, 412, 527, 542, 553, 586, 588, 591, 591, 698, 923, 929, 929, 963, 1038, 1060, 1090, 1153, 1192], "ζ = 3/4*": [-76, 39, 50, 56, 60, 81, 88, 104, 125, 130, 135, 143, 157, 188, 193, 197, 198, 214, 221, 231, 268, 291, 318, 329, 338, 378, 382, 388, 404, 413, 430, 524, 535, 547, 591, 595, 598, 608, 731, 868, 927, 929, 986, 1023, 1056, 1119, 1158, 1170], "ζ = 1*": [-102, -33, -33, 38, 38, 46, 46, 54, 123, 127, 127, 130, 138, 138, 150, 155, 155, 208, 208, 223, 297, 297, 323, 333, 333, 397, 397, 411, 413, 413, 424, 542, 542, 549, 552, 589, 589, 591, 591, 923, 923, 929, 929, 1033, 1038, 1085, 1193, 1197], "ζ = 3/2": [-68, 35, 58, 59, 98, 104, 118, 124, 128, 131, 142, 158, 166, 183, 193, 217, 225, 226, 245, 276, 281, 289, 292, 320, 327, 356, 374, 375, 392, 420, 426, 523, 532, 549, 596, 597, 601, 618, 766, 840, 929, 930, 1005, 1008, 1108, 1112, 1137, 1147]}, "(ζ, ζ, 0)": {"ζ = 0": [-102, -60, -57, 0, 0, 0, 54, 57, 117, 122, 131, 131, 136, 150, 171, 171, 203, 203, 213, 276, 283, 294, 334, 334, 359, 387, 399, 399, 411, 411, 412, 527, 542, 553, 586, 588, 591, 591, 698, 923, 929, 929, 963, 1038, 1060, 1090, 1153, 1192], "ζ = 1/3*": [49, 54, 76, 98, 100, 109, 117, 126, 140, 146, 151, 164, 199, 204, 207, 216, 226, 233, 238, 240, 261, 297, 304, 317, 323, 324, 389, 394, 400, 404, 405, 512, 533, 563, 585, 602, 611, 611, 800, 800, 939, 939, 1005, 1006, 1111, 1117, 1130, 1130], "ζ = 1/2": [-68, 35, 58, 59, 98, 104, 118, 124, 128, 131, 142, 158, 166, 183, 193, 217, 225, 226, 245, 276, 281, 289, 292, 320, 327, 356, 374, 375, 392, 420, 426, 523, 532, 549, 596, 597, 601, 618, 766, 840, 929, 930, 1005, 1008, 1108, 1112, 1137, 1147]}, "(0, 0, ζ)": {"ζ = 0": [-102, -60, -60, 0, 0, 0, 54, 54, 122, 131, 131, 136, 136, 150, 154, 171, 171, 203, 203, 213, 294, 294, 324, 334, 334, 399, 399, 411, 411, 411, 424, 542, 542, 549, 553, 588, 588, 591, 591, 923, 923, 929, 929, 1033, 1038, 1085, 1192, 1197], "ζ = 3/4*": [-102, -45, -45, 29, 29, 42, 50, 50, 122, 128, 128, 138, 138, 139, 150, 161, 161, 206, 206, 220, 296, 296, 323, 333, 333, 398, 398, 411, 412, 412, 424, 542, 542, 549, 552, 588, 588, 591, 591, 923, 923, 929, 929, 1033, 1038, 1085, 1193, 1197], "ζ = 9/8*": [-102, -25, -25, 41, 41, 44, 44, 60, 123, 126, 126, 126, 138, 138, 150, 153, 153, 208, 208, 224, 297, 297, 322, 333, 333, 397, 397, 411, 413, 413, 424, 542, 542, 549, 552, 589, 589, 591, 591, 923, 923, 929, 929, 1033, 1038, 1085, 1193, 1197], "ζ = 3/2": [-102, 15, 15, 37, 37, 46, 46, 68, 120, 123, 125, 125, 139, 139, 150, 150, 150, 209, 209, 226, 298, 298, 322, 333, 333, 396, 396, 411, 413, 413, 424, 542, 542, 550, 552, 589, 589, 590, 590, 924, 924, 929, 929, 1033, 1038, 1085, 1193, 1197]}}, "density_of_states": {"bin_width_cm-1": 100, "percent_of_modes": [11, 19, 15, 13, 5, 11, 4, 2, 2, 5, 5, 7], "percent_imaginary": 1.9}, "mean_frequency_cm-1": null, "zero_point_energy_meV_per_atom": null, "vibrational_entropy_J_per_K_mol_atoms": null, "isochoric_heat_capacity_J_per_K_mol_atoms": null}, "structure": {"cell": {"a": 5.296, "c": 29.096}, "sites": [["Ba", "3a", 0, 0, 0], ["Nb", "6c", 0, 0, 0.129], ["P", "6c", 0, 0, 0.3994], ["O", "6c", 0, 0, 0.3477], ["O", "9d", 0.5, 0, 0.5], ["O", "18h", 0.1585, 0.8415, 0.582]], "relaxed_in": "r²SCAN", "starting_structure": "a calculated one, made by putting other elements into a structure from the Materials Project or the Crystallography Open Database and relaxing it with the learned potential PET-OMat"}, "ground_state": {"method": "r²SCAN", "program": "our DFT code", "energy_above_hull_meV_per_atom": 4, "magnetic_order": "none"}, "notes_on_the_results": {"notes": ["There are imaginary modes at 4 of the 4 wavevectors that were calculated. The lowest calculated mode is 102i cm⁻¹ at q = (0, 0, 3/2). It has 100% of its kinetic energy on O, and moves the atoms mostly perpendicular to c. O moves furthest. So the crystal would distort at 0 K, unless zero-point motion prevents it. Heat can make such a structure stable, which harmonic phonons can't show.", "The sums over the modes don't count as values, since they need every mode to be real. With every imaginary mode, which is 1.9% of all, taken as a real one of the same size, the sums over the zone give a mean frequency of 431 cm⁻¹, a zero-point energy of 80.1 meV per atom, and at 298 K an entropy of 20.7 and a heat capacity of 17.5 J/(K·mol of atoms). The lowest gap in the spectrum runs from 431 to 512 cm⁻¹."]}, "run_times": {"this_property": ["Our DFT code, r²SCAN single point (16 atoms, 128 k-points): 17 s on 4 vCPUs (AMD EPYC).", "Our DFT code, r²SCAN single point, 54 runs: from 7 s (16 atoms, 128 k-points) to 24 s (32 atoms, 64 k-points) on 16 vCPUs (AMD EPYC), summing to 15 min.", "Our DFT code, r²SCAN DFPT permittivity and Born charges with their ground state (16 atoms, 64 k-points, further k-points of its own for the field's response): 14 s on 16 vCPUs (AMD EPYC).", "phonopy, phonon spectrum and thermal properties from given force constants (16 atoms): 9 s on 4 vCPUs (Intel Xeon).", "phonopy, phonon density of states from given force constants (16 atoms): 4 s on 4 vCPUs (Intel Xeon).", "phonopy, phonon dispersion from given force constants (16 atoms): 2 s on 4 vCPUs (Intel Xeon).", "Together these used 4.1 vCPU-hours."]}}